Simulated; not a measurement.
{"formula": "BN", "space_group": "P6_3/mmc", "property": "point defect", "of": {"defect": "interstitial Cl"}, "method": {"name": "HSE06 supercell at one k-point, with the atoms relaxed from where r²SCAN+rVV10 left them after a search in PBEsol, and corrected for its size", "program": "VASP 6.6.1, with our DFT code for the band gap and the permittivities, and pydefect 0.10.1 for the correction", "known_error": "This sort of defect wasn't checked systematically, but donors' levels deeper than 0.1 eV were 0.3 eV from measured ones on average, and anion vacancies' 0.5 eV; those tests had no relaxation in the hybrid. This method failed a later check on impurities of many sorts, though it would have passed without the cases in Ge. It missed 11 of 52 measured levels, and we allowed at most a fifth. With each missed one put at a band edge, it was off by 17% of the gap on average, and a guess of mid-gap by 24%. That leaves out 54 more, which it hadn't settled or hadn't been run for. Of the 33 in hosts other than Ge it missed 2, and was off by 9%, against that guess's 24%."}, "notes": ["Charges from +1 to −1 were calculated, in a supercell of 96 atoms whose images lie 9.9 Å apart. There, at one mean-value k-point, away from Γ, VASP relaxed seven defect structures with PBEsol, and then, with r²SCAN+rVV10, the best at each charge that the defect held. A relaxation stops, often at its first step in the second functional, once it is predicted to gain under 4 meV more in the first or 8 meV in the second, and that gain is counted. One that runs out of steps may have up to 50 meV left. The size correction (after Kumagai and Oba) uses a static permittivity of 3.2 to 6.3 by axis.", "Each charge's spin was chosen at a k-point that splits degenerate levels, and in PBEsol unless another came close there, so a higher one may be the true one. Only its likeliest places were calculated, so a lower one may have been missed. Only the nearest neighbours are listed, so longer bonds may be left out.", "The remaining notes are on the crystal's structure and ground state.", "The gap in r²SCAN+rVV10 is typically 20 to 30% too narrow, by our tests."], "caution": "Some of these results are doubtful; see the notes after them.", "structure": {"cell": {"a": 2.501, "c": 6.526}, "sites": [["B", "2c", "1/3", "2/3", 0.25], ["N", "2d", "1/3", "2/3", 0.75]], "relaxed_in": "r²SCAN+rVV10", "starting_structure": "a measured one from the Crystallography Open Database"}, "values": {"stable_charges": null, "transition_levels": null}, "ground_state": {"method": "r²SCAN+rVV10", "program": "our DFT code", "energy_above_hull_meV_per_atom": 0, "magnetic_order": "none"}, "notes_on_the_results": {"notes": ["The defect's levels aren't settled, since at a charge of +1 a run didn't finish or didn't settle. The study goes on without counting those runs of the defect, so none of the numbers below is settled.", "VASP then relaxed the perfect cell and three of the defect's structures in HSE06, on the same lattice but without dispersion forces. The perfect cell's atoms hardly moved. The valence-band top is the perfect cell's highest level, moved by r²SCAN's step from its k-point to the true top, and the gap of 5.5 eV is HSE06's by our DFT code.", "As the Fermi level rises through the gap, the defect's charge goes from +1 to 0, then −1. (+1/0) lies 1.31 eV above the valence-band top and 4.21 eV below the conduction-band bottom. (0/−1) lies 1.85 eV above the valence-band top and 3.67 eV below the conduction-band bottom.", "Counting from the valence-band top, the study from r²SCAN+rVV10's energies, in the same gap, has (+1/0) at 1.18 eV; (0/−1) at 1.94 eV.", "At a charge of −1, it has 1 B at 1.87 Å, and one N atom has moved 0.8 Å away from it. At a charge of 0, with one unpaired electron and 75% of the atoms' spin on one Cl and one N, it has 4 B at 2.23 to 2.48 Å and 4 N at 2.24 to 2.68 Å. At a charge of +1, it has 2 N at 2.05 Å and 2 B at 2.28 Å.", "The defect's own relaxation in HSE06 gained 0.04 eV at +1, 0.03 eV at 0 and 0.03 eV at −1.", "At a charge of 0 the defect can capture an electron from the conduction-band bottom, which frees 3.67 eV. Its luminescence isn't settled, since its levels aren't, so these numbers are only for information. The atoms then move, by 1.3 amu^½ Å in mass-weighted distance, and give 1.18 eV to phonons, so the emission peaks at 2.49 eV. Of that relaxation, 0.15 eV is the correction for the cell's size, mostly for the ions' polarisation beyond it. The motion and its forces are only those within the cell. By the forces that set off that motion, the phonons' mean energy is 93 meV, and so the Huang–Rhys factor is 13. That makes the band 0.78 eV wide at half its height in the cold, and 0.80 eV at 300 K. The two states' parabolas cross 1.3 eV up, which is the classical barrier to capture without light. Any error in HSE06's gap passes into these energies.", "At a charge of +1 at least one starting structure didn't settle, or rearranged the whole cell, and is left out.", "No functional gave this defect settled charges or levels, so there are none to compare. The defect wasn't calculated in DD-RSH-CAM.", "Across a series of dopants between the atoms in this crystal, r²SCAN+rVV10, HSE06 and DD-RSH-CAM agree on the trend of the levels that all three give as values. Among 7 dopants, 41 pairs of those levels have the same charges and lie at least 5% of the gap apart in some functional, and all three put 41 of these pairs in the same order. That leaves out any level that one of them doesn't settle, on which they may agree less. On whether a dopant can turn positive, negative, both or neither anywhere in the gap, they agree for 7 of the 7 whose stable charges all three give."]}, "run_times": {"this_property": ["Our DFT code, r²SCAN single point, 2 runs (4 atoms): 3 s (324 k-points) and 7 s (1,350 k-points) on 4 vCPUs.", "Our DFT code, r²SCAN single point with band energies, 4 runs (4 atoms): from 2 s (720 k-points, bands at 4 k-points) to 4 s (324 k-points, bands at 140 k-points) on 4 vCPUs, summing to 12 s.", "Our DFT code, HSE06 single point with band energies (4 atoms, 192 k-points, bands at 6 k-points): 12 s on 16 vCPUs (AMD EPYC).", "Our DFT code, r²SCAN DFPT Γ-point phonons, permittivity and Born charges with their ground state (4 atoms, 324 k-points, further k-points of its own for the field's response): 8 s on 4 vCPUs (Intel Xeon 6975P-C).", "pydefect, finite-size charge corrections, 10 runs: 2 to 3 s each on 4 vCPUs (AMD EPYC), summing to 23 s.", "Its runs, timed or not, include those on the perfect crystal, and the semilocal search for the defect's structures."]}}